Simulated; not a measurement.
{"formula": "K3CaV2O8", "space_group": "C2/m", "property": "orbital make-up of the electronic states", "method": {"name": "r²SCAN, with Löwdin's projections of the states", "program": "our DFT code", "known_error": "In our tests on 61 crystals, our DFT code and VASP agreed within 0.05 eV on a centre and 1 point on a share nine times in ten, but another choice of orbitals often changes a share by 10 to 60% of itself, and typically moves a centre by 0.1 eV, or by 0.3 for an early metal's d and 0.7 for a metal's p."}, "notes": ["Our DFT code projects the states on free atoms' orbitals, made orthogonal by Löwdin's method, and our own script averages over energy, so counts and shares are approximate.", "A shell's centre is the mean energy of the middle 80% of its filled states, over all its element's atoms, and its marks are the means around their 10% and 90% points. Its count includes its share of the bonds, so a formally empty shell has one too.", "What a shell has below the lowest energy that is counted, as in the 2s bands of N, O and F, is left out, so its count can be short.", "Energies are from the valence-band top, and states are counted down to −12 eV, or −17 for K 3p. A shell may have gaps between its marks, so its centre is a mean and needn't be a level. Weight in a distant band can pull a mark far out, and the centre too.", "The shares of the highest filled and the lowest empty state are means over any states that are degenerate with them. Those within 0.3 eV can differ, since a flatter band nearby can outweigh that state.", "The rest of the states lies in shells that aren't named, such as most elements' outer s, or in no orbital, as between the atoms. Most metals' empty p shells aren't projected on, so their neighbours' counts and shares take in part of that weight.", "The empty d shell of Ca is projected on for the shares, and not for the counts.", "The d shell of Ca is wide enough to take in part of the neighbours' states, so its weight in the filled states can be too high.", "The remaining notes are on the crystal's structure and ground state.", "Where the moments lie on non-metals, the gap in r²SCAN can be far narrower than a hybrid functional's.", "r²SCAN can choose the wrong magnetic order, or give one to a crystal that really has none."], "caution": "The crystal's structure or ground state is in some doubt; see the notes after the results.", "structure": {"cell": {"a": 10.201, "b": 5.901, "c": 7.507, "beta": 96.76}, "sites": [["K", "2a", 0, 0, 0], ["K", "4i", 0.3298, 0, 0.3258], ["Ca", "2c", 0, 0, 0.5], ["V", "4i", 0.3466, 0, 0.7687], ["O", "4i", 0.1796, 0, 0.7277], ["O", "4i", 0.3901, 0, 0.0008], ["O", "8j", 0.0951, 0.2653, 0.3283]], "relaxed_in": "r²SCAN", "starting_structure": "a calculated one from the Alexandria database"}, "values": {"filled_shells": {"K 3p": {"electrons_per_atom": 6.0, "centre_eV": -11.27, "lower_mark_eV": -11.4, "upper_mark_eV": -11.2}, "V 3d": {"electrons_per_atom": 3.0, "centre_eV": -2.68, "lower_mark_eV": -3.1, "upper_mark_eV": -2.1}, "O 2p": {"electrons_per_atom": 4.9, "centre_eV": -1.62, "lower_mark_eV": -2.9, "upper_mark_eV": -0.3}}, "shares_within_0.3_eV_of_the_valence_band_top_percent": {"O 2p": 98, "the rest": 1}, "shares_within_0.3_eV_of_the_conduction_band_bottom_percent": {"O 2p": 86, "V 3d": 9, "Ca 3d": 1, "the rest": 4}, "shares_of_the_highest_filled_state_percent": {"O 2p": 99, "the rest": 1}, "shares_of_the_lowest_empty_state_percent": {"O 2p": 84, "V 3d": 11, "Ca 3d": 1, "the rest": 4}}, "ground_state": {"method": "r²SCAN", "program": "our DFT code", "energy_above_hull_meV_per_atom": 50, "magnetic_order": "antiferromagnetic", "kind_of_order_is_decided_in_this_method": false}, "notes_on_the_results": {"notes": ["The highest energy at which K 3p holds most of the states is −11.15 eV, and the next band begins 7.35 eV above that.", "The remaining notes are on the crystal's structure and ground state.", "The crystal's relaxation began in space group P-3m1 with 14 atoms in the primitive cell, and didn't keep that symmetry.", "The magnetic order is undecided, since the lowest states are too close to rank with confidence.", "The gap depends on the order: in r²SCAN and on the same k-points, another state, with a net moment of 1.0 μB per formula unit, has a gap that is 0.18 eV narrower.", "Against the structure on which the magnetic orders were first compared, the lowest one's relaxation strains the crystal by up to 7.1% and shifts atoms by up to 0.59 Å."]}, "run_times": {"this_property": ["Our DFT code, r²SCAN single point with density of states, 2 runs (28 atoms, 5×5×5 k-mesh, 11×11×11 k-mesh for the density of states, spin-polarised): 10 to 12 min each on 16 vCPUs (Intel Xeon).", "Of these, the runs added for the analysis of the shells (methods run: r²SCAN) used 3.3 vCPU-hours.", "Of these, the runs added for the analysis of the band edges (methods run: r²SCAN) used 2.7 vCPU-hours.", "A calculation may also rest on runs that weren't added for it."]}}